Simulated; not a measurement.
{"formula": "Zn5Se4S", "space_group": "R3m", "property": "point defect", "of": {"defect": "S vacancy"}, "method": {"name": "HSE06 supercell at one k-point, with the atoms held where r²SCAN left them after a search in PBEsol, and corrected for its size", "program": "VASP 6.6.1, with our DFT code for the band gap and the permittivities, and pydefect 0.10.1 for the correction", "known_error": "Seven anion vacancies' levels were 0.5 eV from measured ones on average."}, "notes": ["Charges from +2 to −2 were calculated, in a supercell of 70 atoms whose images lie 10.5 Å apart. There, at one mean-value k-point, away from Γ, VASP relaxed 13 defect structures with PBEsol, and then, with r²SCAN, the best at each charge that the defect held. A relaxation stops, often at its first step in the second functional, once it is predicted to gain under 4 meV more in the first or 8 meV in the second, and that gain is counted. One that runs out of steps may have up to 50 meV left. The size correction (after Kumagai and Oba) uses a static permittivity of 9.3 to 9.4 by axis.", "VASP then ran HSE06 on six of the defect's structures and on the perfect cell, with the atoms held. Those are the states that were stable in r²SCAN or might become so, and the hybrid hasn't tested any other charge. The valence-band top is the perfect cell's highest level, moved by r²SCAN's step from its k-point to the true top, and the gap of 2.5 eV is HSE06's by our DFT code.", "Only the nearest neighbours are listed, so longer bonds may be left out.", "The remaining notes are on the crystal's structure and ground state.", "The gap in r²SCAN is typically 20 to 30% too narrow, by our tests."], "caution": "Some of these results are doubtful; see the notes after them.", "values": {"host_band_gap_eV": 2.45, "stable_charges": [2, 0, -2], "further_charges_may_be_stable": true, "transition_levels": [{"charges": "+2/0", "above_valence_band_eV": 1.36, "below_conduction_band_eV": 1.09}, {"charges": "0/-2", "above_valence_band_eV": 2.43, "below_conduction_band_eV": 0.03}]}, "structure": {"cell": {"a": 3.967, "c": 48.6}, "sites": [["Zn", "3a", 0, 0, 0], ["Zn", "3a", 0, 0, 0.1978], ["Zn", "3a", 0, 0, 0.3956], ["Zn", "3a", 0, 0, 0.5988], ["Zn", "3a", 0, 0, 0.7968], ["Se", "3a", 0, 0, 0.1474], ["Se", "3a", 0, 0, 0.5484], ["Se", "3a", 0, 0, 0.7464], ["Se", "3a", 0, 0, 0.9495], ["S", "3a", 0, 0, 0.3476]], "relaxed_in": "r²SCAN", "starting_structure": "a calculated one from the Materials Project"}, "ground_state": {"method": "r²SCAN", "program": "our DFT code", "energy_above_hull_meV_per_atom": 8, "magnetic_order": "none"}, "repeats": [{"of": "the study of a defect in HSE06", "report": ["Our DFT code repeated one HSE06 run for each charge that counts, on the structure that was picked from VASP's runs, with its own PAW files. Counting from the valence-band top, it has (+2/0) at 1.37 eV (1.36 eV); (0/−2) at 2.44 eV (2.43 eV). VASP's values are in brackets. The gap, the step from the supercell's k-point to the true valence-band top and the permittivity weren't repeated. Our DFT code's orbitals weren't examined, so VASP's runs decide which states count."], "run_times": {"this_calculation": ["Our DFT code, HSE06 single point, 6 runs (1 k-point): from 2.0 min (70 atoms) to 4.0 min (69 atoms, spin-polarised, charged cell) on 16 vCPUs (AMD EPYC), summing to 16 min.", "pydefect, finite-size charge corrections, 4 runs: 2 to 3 s each on 4 vCPUs (AMD EPYC), summing to 11 s.", "Our DFT code, r²SCAN single point with band energies (10 atoms, 100 k-points, bands at 26 k-points): 17 s on 4 vCPUs (AMD EPYC).", "Together these used 4.4 vCPU-hours."]}}], "notes_on_the_results": {"notes": ["As the Fermi level rises through the gap, the defect's charge goes from +2 to 0, then −2. (+2/0) lies 1.36 eV above the valence-band top and 1.09 eV below the conduction-band bottom. It takes more than one electron at once (negative U), and there the charge +1 lies 0.42 eV higher. (0/−2) lies 2.43 eV above the valence-band top and 0.03 eV below the conduction-band bottom. It takes more than one electron at once, but there the charge −1 lies 0.09 eV higher, so near that a negative U isn't shown.", "Counting from the valence-band top, the study from r²SCAN's energies, in the same gap, has (+2/0) at 1.28 eV; (0/−2) at 2.28 eV.", "At a charge of +2, its 4 nearest Zn (at first 2.33 to 2.39 Å away) move about 0.65 Å outwards. At a charge of 0, its 4 nearest Zn (at first 2.33 to 2.39 Å away) move by up to 0.5 Å outwards and 0.6 Å inwards. At a charge of −2, one Zn atom nearby moves 1.1 Å towards the site, and then has 1 Zn at 2.42 Å and 2 Se at 2.62 Å, while 2 other Zn atoms move 0.7 to 0.9 Å.", "That near the conduction-band bottom, and at so high a charge, (0/−2) may not lie in the gap at all, given the error of the correction for the cell's size.", "HSE06 often makes so wide a gap too narrow, by a few tenths of an eV or, in the widest, by over 2 eV, so levels may lie further from one edge or both than is given, and one just inside the true gap may be missed."]}, "run_times": {"this_property": ["Our DFT code, r²SCAN single point (10 atoms, 49 k-points): 9 s on 4 vCPUs (AMD EPYC).", "Our DFT code, HSE06 single point (10 atoms, 49 k-points): 25 s on 16 vCPUs (AMD EPYC).", "Our DFT code, r²SCAN single point with band energies (10 atoms, 100 k-points, bands at 4 k-points): 13 s on 4 vCPUs (AMD EPYC).", "Our DFT code, r²SCAN DFPT Γ-point phonons, permittivity and Born charges with their ground state (10 atoms, 100 k-points, further k-points of its own for the field's response): 76 s on 16 vCPUs (AMD EPYC).", "pydefect, finite-size charge corrections, 25 runs: 1 to 5 s each on 4 vCPUs, summing to 62 s.", "Its runs, timed or not, include those on the perfect crystal, and the semilocal search for the defect's structures."]}}